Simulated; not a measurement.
{"formula": "Ni5In3Ge2", "space_group": "Cmcm", "property": "electric field gradients and quadrupole couplings", "method": {"name": "r²SCAN", "program": "our DFT code", "known_error": "In our tests on 74 crystals, 83 quadrupole couplings of various elements lay typically 10% from the measured ones, and within 25% four times in five, though small ones can be far off."}, "notes": ["The gradients are for atoms at rest. Vzz is the tensor's principal value of largest size. A coupling is the size of eQVzz/h, for the isotope's tabulated quadrupole moment Q (Stone, IAEA, INDC(NDS)-0833, 2021). A site's number counts its element's sites in the structure's order.", "Spin–orbit coupling is left out, which can move the gradients at and beside In. In our tests it moved some heavy elements' by next to nothing, and Bi's in Bi₂Se₃ by over half."], "caution": "Some of these results are doubtful; see the notes after them.", "structure": {"cell": {"a": 3.961, "b": 12.555, "c": 11.818}, "sites": [["Ni", "4c", 0, 0.3395, 0.25], ["Ni", "8f", 0, 0.1572, 0.1435], ["Ni", "8f", 0, 0.4773, 0.6454], ["In", "4a", 0, 0, 0], ["In", "8f", 0, 0.3322, 0.0261], ["Ge", "4c", 0, 0.707, 0.25], ["Ge", "4c", 0, 0.9642, 0.25]], "relaxed_in": "r²SCAN", "starting_structure": "a calculated one from the Open Quantum Materials Database"}, "values": {"sites": {"Ni1": {"Vzz_1e21_V_per_m2": 3.23, "asymmetry": 0.75, "isotope": "61Ni", "quadrupole_coupling_size_MHz": 12.7, "highest_NQR_line_MHz": 6.9}, "Ni2": {"Vzz_1e21_V_per_m2": 1.78, "asymmetry": 0.92, "isotope": "61Ni", "quadrupole_coupling_size_MHz": 6.96, "highest_NQR_line_MHz": 3.94}, "Ni3": {"Vzz_1e21_V_per_m2": -1.17, "asymmetry": 0.35, "isotope": "61Ni", "quadrupole_coupling_size_MHz": 4.59, "highest_NQR_line_MHz": 2.34}, "In1": {"Vzz_1e21_V_per_m2": 18.4, "asymmetry": 0.34, "Vzz_axis": "at 82° to its shortest bond (to Ni)", "isotope": "115In", "quadrupole_coupling_size_MHz": 343, "highest_NQR_line_MHz": 56.7}, "In2": {"Vzz_1e21_V_per_m2": -10.0, "asymmetry": 0.8, "Vzz_axis": "towards a neighbouring Ni", "isotope": "115In", "quadrupole_coupling_size_MHz": 188, "highest_NQR_line_MHz": 29.6}, "Ge1": {"Vzz_1e21_V_per_m2": -11.4, "asymmetry": 0.19, "isotope": "73Ge", "quadrupole_coupling_size_MHz": 53.9, "highest_NQR_line_MHz": 8.96}, "Ge2": {"Vzz_1e21_V_per_m2": -11.7, "asymmetry": 0.26, "isotope": "73Ge", "quadrupole_coupling_size_MHz": 55.7, "highest_NQR_line_MHz": 9.23}}}, "ground_state": {"method": "r²SCAN", "program": "our DFT code", "energy_above_hull_meV_per_atom": 54, "magnetic_order": "none"}, "notes_on_the_results": {"notes": ["By Löwdin's projections, In1's p orbital along the axis of Vzz holds 0.62 electrons, and the two across it 0.84 each on average; In2's p orbital along the axis of Vzz holds 0.84 electrons, and the two across it 0.70 each on average. These counts move charge from anions to cations, so they compare only between sites with like neighbours, and to about 0.03 electron. In our tests such counts followed large changes of a gradient, but not always those of about 10%.", "The gradient at Ni1, Ni2 and Ni3 is less sure than the known error says. In our repeats of gradients over 0.3 × 10²¹ V/m² that passed our other checks, our DFT code's and VASP's sizes differed by over a quarter at 17 of 48 sites of Ni and 12 of 44 of Ir, against 4% of all others.", "At Ni1, Ni2, Ni3, Ge1 and Ge2, a coarser mesh of k-points may change the gradient by up to a quarter, or by 0.04 × 10²¹ V/m² where it is small.", "Where the asymmetry is near 1, Vzz's sign and axis say little."]}, "run_times": {"this_property": ["Our DFT code, r²SCAN single point with electric field gradients, 2 runs (20 atoms): 31 s (324 k-points) and 66 s (648 k-points) on 16 vCPUs (Intel Xeon).", "Our DFT code, r²SCAN single point (20 atoms, 324 k-points): 60 s on 16 vCPUs (Intel Xeon).", "Together these used 42 vCPU-minutes."]}}